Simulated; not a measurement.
{"formula": "V2CrCo3", "space_group": "Cmmm", "property": "altermagnetism and spin splitting", "method": {"name": "r²SCAN", "program": "dft", "known_error": "Its classing of a given order agreed with a second analysis for all 137 antiferromagnets in our tests, so it is as sure as the calculated order and structure."}, "notes": ["These values belong to the calculated collinear order, which may well not be the real one, and another order would have others.", "The remaining notes are on the crystal's structure and ground state.", "r²SCAN puts the magnetic metals Cr, Fe and Co too low in energy beside many of their compounds, so one that has been made can seem unstable, most of all where that element is among its competing phases.", "r²SCAN can give a metal moments that are too large, or that the real one lacks, and can choose the wrong order."], "caution": "The crystal's structure or ground state is in some doubt; see the notes after the results.", "structure": {"cell": {"a": 4.077, "b": 12.085, "c": 2.909}, "sites": [["V", "4i", 0, 0.3367, 0], ["Cr", "2a", 0, 0, 0], ["Co", "2c", 0.5, 0, 0.5], ["Co", "4j", 0, 0.1731, 0.5]], "relaxed_in": "r²SCAN", "starting_structure": "a calculated one from the Alexandria database"}, "values": {"is_altermagnet": false, "largest_spin_moment_within_a_sphere_μB": 2.46}, "ground_state": {"method": "r²SCAN", "program": "dft", "energy_above_hull_meV_per_atom": 48, "magnetic_order": "antiferromagnetic"}, "notes_on_the_results": {"notes": ["In the calculated order, spins are parallel out to 2.55 Å, and opposed in all of the Co2–Co2 pairs at 2.76 Å and in none of the Co1–Co1 pairs at 2.91 Å. An element's sites are numbered as they come in the structure. The real crystal's pattern can be another.", "It isn't an altermagnet, since a translation takes one spin's atoms to the other's, which makes the two spins' bands the same at every k-point. None of the orders that were searched is one.", "The remaining notes are on the crystal's structure and ground state.", "The crystal's relaxation moved far from the starting structure."]}}